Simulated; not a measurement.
{"formula": "Pd6Pt5Cu", "space_group": "Cmmm", "property": "relaxed structure and formation energy", "method": {"name": "r²SCAN", "program": "dft", "known_error": "On alloys and other crystals with few anions or none in our tests, it missed measured formation enthalpies by 0.05 eV per atom and volumes by 1.5% on average. Its competing phases and elements may have used any of our builds. Put on one zero, their energies agreed within 0.13 meV per atom in nine of ten, but about one magnetic run in fifty ended in another state."}, "notes": ["A learned potential took the relaxation's first steps, and DFT finished it. No distortion of lower symmetry was looked for, except any that an order of spins or orbitals brings, so the crystal may be unstable against one.", "The values with spin–orbit coupling rest on a further run, with no atom moved. All the others leave it out.", "The hull is built from a list of measured and predicted phases of these elements, in the same method. Most of those were relaxed by a learned potential and then loosely by DFT, which in a few left the potential's cell as it was.", "In our tests the cohesive energies of 22 transition metals missed by 0.4 eV per atom on average, and a compound carries its elements' errors in proportion.", "The states at the Fermi level are averaged over about 0.1 eV.", "A label such as Pd1 counts that element's sites, in the structure's order.", "The formation energy is relative to fcc Pd (ferromagnetic in r²SCAN, unlike the real metal; the moments lower that metal by about 10 meV per Pd atom), fcc Pt and fcc Cu.", "Our list of phases has no other structure of this formula, so none was compared."], "structure": {"cell": {"a": 3.916, "b": 11.671, "c": 7.769}, "sites": [["Pd", "4k", 0, 0, 0.2569], ["Pd", "8n", 0, 0.3344, 0.2558], ["Pt", "2b", 0.5, 0, 0], ["Pt", "4i", 0, 0.165, 0], ["Pt", "4j", 0, 0.1632, 0.5], ["Cu", "2c", 0.5, 0, 0.5]], "relaxed_in": "r²SCAN", "before_relaxation": {"source": "a calculated one from the Alexandria database", "space_group": "Cmmm", "cell": {"a": 3.954, "b": 11.821, "c": 7.842}, "sites": [["Pd", "4k", 0, 0, 0.2565], ["Pd", "8n", 0, 0.3343, 0.2549], ["Pt", "2b", 0.5, 0, 0], ["Pt", "4i", 0, 0.1652, 0], ["Pt", "4j", 0, 0.1639, 0.5], ["Cu", "2c", 0.5, 0, 0.5]]}}, "values": {"formation_energy_eV_per_atom": -0.044, "energy_above_hull_meV_per_atom": 22, "cohesive_energy_eV_per_atom": 4.79, "band_gap_eV": 0.0, "states_at_fermi_level_per_eV_per_atom": 1.61, "unenhanced_sommerfeld_coefficient_mJ_per_K2_per_mol_of_atoms": 3.8, "density_g_per_cm3": 15.69, "volume_Å3_per_atom": 14.79, "magnetic_order": "none", "formation_energy_with_spin_orbit_eV_per_atom": -0.053, "band_gap_with_spin_orbit_eV": 0.0, "states_at_fermi_level_with_spin_orbit_per_eV_per_atom": 1.48, "dimensions_of_bonding": 3, "is_polar": false, "nearest_neighbours_Å": {"Pd–Pt": 2.68, "Pd–Cu": 2.71, "Pt–Pt": 2.75}, "neighbours": {"Pd1": "6 Pt (2 at 2.68, 2 at 2.77 and 2 at 2.80 Å), 2 Cu at 2.72 Å and 4 Pd at 2.75 Å [cuboctahedron]", "Pd2": "1 Cu at 2.71 Å, 7 Pt at 2.73 to 2.80 Å and 4 Pd (2 at 2.75 and 2 at 2.78 Å) [cuboctahedron]", "Pt1": "4 Pt at 2.75 Å and 8 Pd (4 at 2.77 and 4 at 2.80 Å) [cuboctahedron]", "Pt2": "4 Pt (2 at 2.75 and 2 at 2.79 Å) and 8 Pd (2 at 2.77, 4 at 2.79 and 2 at 2.80 Å) [cuboctahedron]", "Pt3": "8 Pd (2 at 2.68, 4 at 2.73 and 2 at 2.76 Å), 2 Cu at 2.73 Å and 2 Pt at 2.82 Å [cuboctahedron]", "Cu": "8 Pd (4 at 2.71 and 4 at 2.72 Å) and 4 Pt at 2.73 Å [cuboctahedron]"}, "shortest_distances_of_other_pairs_Å": {"Cu–Cu": 3.92}, "lowest_mixture_of_other_formulas": [{"formula": "Pd2Pt5Cu", "space_group": "I4/mmm", "share_of_atoms": 0.444, "formation_energy_eV_per_atom": -0.095, "structure_is_from": "Alexandria"}, {"formula": "Pd3Pt", "space_group": "Cmmm", "share_of_atoms": 0.333, "formation_energy_eV_per_atom": -0.026, "structure_is_by_analogy": true}, {"formula": "Pd5Pt2Cu", "space_group": "Immm", "share_of_atoms": 0.222, "formation_energy_eV_per_atom": -0.067, "structure_is_by_analogy": true}], "energy_above_that_mixture_meV_per_atom": 22}, "notes_on_the_results": {"notes": ["No lower state came from starting with parallel or opposed spins."]}, "run_times": {"relaxation_and_ground_state": ["The learned potential PET-MAD, first guess at the structure, which DFT may not use (12 atoms): 11 s on 4 vCPUs (AMD EPYC).", "r²SCAN single point, 16 runs (12 atoms): from 15 s (162 k-points, light settings) to 44 s (162 k-points, spin-polarised, light settings) on 4 vCPUs, summing to 7.6 min.", "r²SCAN single point, 6 runs: from 9 s (12 atoms, 540 k-points) to 21 s (24 atoms, 120 k-points, spin-polarised, light settings) on 16 vCPUs (AMD EPYC), summing to 96 s.", "r²SCAN relaxation, 2 runs (12 atoms): 10 s (240 k-points, 5 steps) and 16 s (540 k-points, 4 steps) on 16 vCPUs (AMD EPYC).", "r²SCAN single point with band energies (12 atoms, 240 k-points, bands at 204 k-points): 18 s on 16 vCPUs (AMD EPYC).", "r²SCAN single point with density of states (12 atoms, 96 k-points, 768-point k-mesh for the density of states): 9 s on 16 vCPUs (AMD EPYC).", "r²SCAN+SOC single point with density of states (12 atoms, 96 k-points, 768-point k-mesh for the density of states): 35 s on 16 vCPUs (AMD EPYC).", "Together these used 80 vCPU-minutes."]}}